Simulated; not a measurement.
{"formula": "BaAuIn2Sn", "space_group": "I4mm", "property": "relaxed structure and formation energy", "method": {"name": "r²SCAN", "program": "dft", "known_error": "On alloys and other crystals with few anions or none in our tests, it missed measured formation enthalpies by 0.05 eV per atom and volumes by 1.5% on average. Its competing phases and elements may have used one too. Put on one zero, their energies agreed within 0.13 meV per atom in nine of ten, but about one magnetic run in fifty ended in another state."}, "notes": ["A learned potential took the relaxation's first steps, and DFT finished it. No distortion of lower symmetry was looked for, except any that an order of spins or orbitals brings, so the crystal may be unstable against one.", "The values with spin–orbit coupling rest on a further run, with no atom moved. All the others leave it out.", "The hull is built from a list of measured and predicted phases of these elements, in the same method. Most of those were relaxed by a learned potential and then loosely by DFT, which in a few left the potential's cell as it was.", "In our tests the cohesive energies of 22 transition metals missed by 0.4 eV per atom on average, and a compound carries its elements' errors in proportion.", "The states at the Fermi level are averaged over about 0.1 eV.", "The formation energy is relative to bcc Ba, fcc Au, tetragonal In and grey Sn.", "Our list of phases has no other structure of this formula, so none was compared.", "r²SCAN puts grey tin, the reference for Sn, about 0.1 eV per atom too far below white tin, the metal (against the real difference in Mehl et al., arXiv:2010.07168). So a metal's formation energy can be about 0.1 eV too high for each Sn atom, as our fit to measured intermetallics also finds, with a wide scatter. That changes its energy above the hull only where elemental Sn is a competing phase."], "structure": {"cell": {"a": 4.826, "c": 12.072}, "sites": [["Ba", "2a", 0, 0, 0], ["Au", "2a", 0, 0, 0.3765], ["In", "4b", 0, 0.5, 0.2582], ["Sn", "2a", 0, 0, 0.6039]], "relaxed_in": "r²SCAN", "before_relaxation": {"source": "a calculated one from the Open Quantum Materials Database", "space_group": "I4mm", "cell": {"a": 4.947, "c": 11.745}, "sites": [["Ba", "2a", 0, 0, 0], ["Au", "2a", 0, 0, 0.3684], ["In", "4b", 0, 0.5, 0.2541], ["Sn", "2a", 0, 0, 0.6002]]}}, "values": {"formation_energy_eV_per_atom": -0.63, "energy_above_hull_meV_per_atom": 0, "cohesive_energy_eV_per_atom": 3.33, "band_gap_eV": 0.0, "states_at_fermi_level_per_eV_per_atom": 0.33, "unenhanced_sommerfeld_coefficient_mJ_per_K2_per_mol_of_atoms": 0.77, "density_g_per_cm3": 8.06, "volume_Å3_per_atom": 28.12, "magnetic_order": "none", "formation_energy_with_spin_orbit_eV_per_atom": -0.639, "band_gap_with_spin_orbit_eV": 0.0, "states_at_fermi_level_with_spin_orbit_per_eV_per_atom": 0.33, "dimensions_of_bonding": 3, "is_polar": true, "nearest_neighbours_Å": {"Au–Sn": 2.75, "Au–In": 2.8, "Ba–Sn": 3.64}, "neighbours": {"Ba": "4 Sn at 3.64 Å, 4 Au at 3.72 Å and 8 In (4 at 3.79 and 4 at 3.94 Å)", "Au": "1 Sn at 2.75 Å, 4 In at 2.80 Å and 4 Ba at 3.72 Å", "In": "2 Au at 2.80 Å, 2 Sn at 3.05 Å, 4 In at 3.41 Å and 4 Ba (2 at 3.79 and 2 at 3.94 Å) [distorted cuboctahedron]", "Sn": "1 Au at 2.75 Å, 4 In at 3.05 Å and 4 Ba at 3.64 Å"}, "lowest_mixture_of_other_formulas": [{"formula": "BaAuIn3", "space_group": "I4mm", "share_of_atoms": 0.5, "formation_energy_eV_per_atom": -0.616, "structure_is_by_analogy": true}, {"formula": "BaAuInSn2", "space_group": "Imm2", "share_of_atoms": 0.5, "formation_energy_eV_per_atom": -0.591, "structure_is_from": "Alexandria"}], "energy_above_that_mixture_meV_per_atom": -26}, "notes_on_the_results": {"notes": ["The relaxed crystal is itself among the listed phases, one from OQMD.", "No moments survive from a start with parallel spins."]}, "run_times": {"relaxation_and_ground_state": ["The learned potential PET-MAD, first guess at the structure, which DFT may not use (5 atoms): 19 s on 4 vCPUs (AMD EPYC).", "r²SCAN single point, 4 runs (5 atoms): from 7 s (200 k-points, light settings) to 13 s (600 k-points) on 4 vCPUs (AMD EPYC), summing to 41 s.", "r²SCAN relaxation, 2 runs (5 atoms): 17 s (256 k-points, 5 steps) and 24 s (600 k-points, 6 steps) on 4 vCPUs (AMD EPYC).", "r²SCAN single point with band energies (5 atoms, 400 k-points, bands at 153 k-points): 26 s on 4 vCPUs (AMD EPYC).", "r²SCAN single point with density of states (5 atoms, 147 k-points, 1,176-point k-mesh for the density of states): 15 s on 4 vCPUs (AMD EPYC).", "r²SCAN+SOC single point with density of states (5 atoms, 147 k-points, 1,176-point k-mesh for the density of states): 21 s on 16 vCPUs (AMD EPYC).", "Together these used 15 vCPU-minutes."]}}